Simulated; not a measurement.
{"formula": "C13H11NSSe", "space_group": "P-1", "property": "Bader charges", "method": {"name": "r²SCAN+rVV10, with Bader's analysis of an all-electron density by linearised augmented plane waves (LAPW), on the structure that was relaxed by PAW", "program": "dft", "known_error": "We give no figure for the error by LAPW, which is used since the crystal has a C–C bond under 1.3 Å. How the electrons of a short C–C bond, triple or double, are divided between its two carbons is sensitive to the method and the basis, so those carbons' own charges are less sure than an element's mean."}, "notes": ["Sites are numbered by element in the order of the structure's list, and are given only where an element's atoms differ by 0.05 e or more.", "A Bader charge is not an oxidation state: in a salt it's usually smaller, and in an alloy it also counts how the atoms share the space.", "Our own script averages the atoms' charges, and gives any maximum of the density on a bond between two like atoms of a non-metal or metalloid to those atoms.", "The remaining notes are on the crystal's structure and ground state.", "In a crystal of molecules, the gap in r²SCAN+rVV10 was typically 35 to 45% narrower than by G₀W₀ in our tests."], "structure": {"cell": {"a": 8.553, "b": 8.679, "c": 9.138, "alpha": 75.76, "beta": 70.74, "gamma": 62.7}, "sites": [["C", "2i", 0.1215, 0.1902, 0.4589], ["C", "2i", 0.1222, 0.0655, 0.5956], ["C", "2i", 0.1312, 0.9571, 0.708], ["C", "2i", 0.1865, 0.3298, 0.8052], ["C", "2i", 0.1897, 0.4803, 0.8238], ["C", "2i", 0.2282, 0.1835, 0.9179], ["C", "2i", 0.2333, 0.4908, 0.9561], ["C", "2i", 0.2722, 0.6548, 0.0932], ["C", "2i", 0.2729, 0.189, 0.0471], ["C", "2i", 0.2757, 0.3427, 0.071], ["C", "2i", 0.3153, 0.517, 0.2153], ["C", "2i", 0.3164, 0.3605, 0.2024], ["C", "2i", 0.3598, 0.7543, 0.3367], ["H", "2i", 0.0364, 0.3242, 0.4862], ["H", "2i", 0.0768, 0.1646, 0.372], ["H", "2i", 0.1473, 0.8565, 0.806], ["H", "2i", 0.1549, 0.3216, 0.7026], ["H", "2i", 0.1617, 0.5933, 0.7372], ["H", "2i", 0.2267, 0.0652, 0.9004], ["H", "2i", 0.2228, 0.8538, 0.3378], ["H", "2i", 0.2684, 0.7797, 0.0997], ["H", "2i", 0.3094, 0.075, 0.1319], ["H", "2i", 0.4036, 0.7662, 0.4311], ["H", "2i", 0.4559, 0.768, 0.2268], ["N", "2i", 0.2334, 0.6429, 0.9703], ["Se", "2i", 0.3756, 0.1703, 0.3639], ["S", "2i", 0.3655, 0.538, 0.3786]], "relaxed_in": "r²SCAN+rVV10", "starting_structure": "a measured one from the Crystallography Open Database"}, "values": {"mean_charges_e": {"C": 0.01, "H": 0.07, "N": -1.26, "Se": 0.25, "S": 0.13}, "charges_of_unlike_sites_e": {"C1": -0.05, "C2": -0.46, "C3": 0.03, "C4": 0.0, "C5": -0.01, "C6": -0.01, "C7": 0.5, "C8": 0.66, "C9": -0.03, "C10": -0.01, "C11": -0.17, "C12": -0.2, "C13": -0.1, "H1": 0.07, "H2": 0.07, "H3": 0.26, "H4": 0.03, "H5": 0.04, "H6": 0.04, "H7": 0.04, "H8": 0.04, "H9": 0.04, "H10": 0.07, "H11": 0.04}, "mean_basin_volumes_Å3": {"C": 11.0, "H": 6.3, "N": 15.3, "Se": 28.9, "S": 24.6}}, "ground_state": {"method": "r²SCAN+rVV10", "program": "dft", "energy_above_hull_meV_per_atom": 273, "magnetic_order": "none"}, "run_times": {"this_property": ["r²SCAN+rVV10 all-electron LAPW single point with Bader charges (54 atoms, 80 k-points): 13 min on 16 vCPUs (Intel Xeon)."]}}